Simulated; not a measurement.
{"fragment": "CH3C(CH2)CH3", "formula": "C4H8", "face": "Ni(111)", "about": "Part of a network of reactions for the thermal atomic layer deposition of Ni on itself. The slab was cut from the crystal at rev-vdW-DF2's lattice (a = 3.497 Å), and is 6.1 Å thick, with its lowest 50% of atoms held. It's a magnet in rev-vdW-DF2, with up to 0.7 μB on an atom, and the learned potentials that proposed its structures take no spin. In rev-vdW-DF2's tests of this slab with Cl, CO and an adatom, a finer k-mesh than the energies' moved an energy of adsorption by up to 0.01 eV (0.8%), a wider cell (where the site was the same) by 0.007 eV (0.4%), and more held layers by 0.01 eV (0.6%), where the percentages are of those energies' mean size. r²SCAN+rVV10 makes the clean slab a stronger magnet than rev-vdW-DF2 does (0.81 μB an atom against 0.65), and can stand apart on it: counted from CH₄ and H₂, it puts a C atom 0.48 eV higher, against at most 0.13 on the pure metals without spin.", "method": "Plane-wave PAW DFT. rev-vdW-DF2 made the structures and vibrations, from starts that learned potentials proposed, and r²SCAN+rVV10, optB88-vdW and RPBE are single points on those structures. optB88-vdW is close kin to rev-vdW-DF2, so their agreement shows little, and RPBE has no dispersion, so it binds large fragments too weakly. A star marks what is adsorbed. Each fragment is alone in its cell on a clean face, where a film that grows is crowded and rough. Energies are electronic, with no zero-point energy unless they say so. The slab is Ni64, with its lowest 32 atoms held, in a cell of 0.85 nm² by 22.5 Å, with a dipole correction. Its k-mesh is 2×2 shifted for structures and 3×3 shifted for energies, which are extrapolated from a Gaussian smearing of 0.2 eV. Each energy had a search for lower electronic states. rev-vdW-DF2's also tested for a magnet, and the other methods have spin only where it found one. Free molecules and solids were relaxed in rev-vdW-DF2 too, in cells and meshes of their own, and each method has one cutoff for them and the slab. Atoms count as bonded within 1.22 times the sum of their covalent radii plus 0.1 Å, and hollows of different stacking aren't told apart. Wavenumbers are with the slab held still, so by the reduced mass the stretch of a bond to one of its atoms is too low, by up to about half where that atom is much the lighter.", "search": "The learned potential PET-MAD relaxed 112 starts, which were made by docking it at random sites. It then tried 64 changes to the lowest. Another learned potential relaxed 144 more starts. DFT relaxed 3 of the proposed structures.", "known_errors": ["Against 9 binding energies of H, O and small molecules on Ru, Rh and Ir, derived from measurements, the mean absolute error was 0.33 eV (29% of the mean size) in rev-vdW-DF2, 0.49 (43%) in r²SCAN+rVV10, 0.33 (29%) in optB88-vdW and 0.29 (25%) in RPBE. In rev-vdW-DF2, all of them were too strong. RPBE's error is mostly that of NH₃ and two alkanes, which it binds too weakly or not at all. In rev-vdW-DF2, 7 differences between them of over 0.2 eV (0.61 on average) were 25% off, and 100% had the right sign. So rev-vdW-DF2 missed our pass mark (0.2 eV and 25%, with differences under 50% off and 85% right in sign). Trends between faces are barely tested. No measured case had a halogen, a precursor or a large ligand, or was on Mo or a compound.", "A random 75 early fragments were searched again, about three times as hard and from another seed. In rev-vdW-DF2 that found a state over 0.1 eV lower (3% of a mean formation energy) in 6 of them, by at most 0.8 eV. The larger ones among them had had about 50 to 65 starts on PET-MAD, where later ones have 112."], "adsorption_energy_eV": {"reaction": "CH3C(CH2)CH3(g) → CH3C(CH2)CH3*", "rev-vdW-DF2": -1.11, "r²SCAN+rVV10": -1.34, "optB88-vdW": -1.06, "RPBE": 0.18, "range": "1.52 eV, 165% of their mean size (0.28 eV without RPBE)", "signs": "differ, but only by RPBE's"}, "formation_energy_eV": {"reaction": "4 CH4(g) → CH3C(CH2)CH3* + 4 H2(g)", "rev-vdW-DF2": 2.18, "r²SCAN+rVV10": 2.36, "optB88-vdW": 2.21, "RPBE": 3.85, "range": "1.67 eV, 63% of their mean size (0.18 eV without RPBE)", "signs": "agree"}, "desorption": {"about": "Whole, by detailed balance with an ideal gas, assuming that every collision sticks with no barrier, on 15 sites a nm². It may react sooner. The adsorbate's atoms vibrate harmonically on a rigid slab, with imaginary modes and those under 50 cm⁻¹ raised to that, which understates the entropy of what is loosely bound.", "°C": [200, 300, 400], "rev-vdW-DF2_zero_point_change_on_adsorbing_eV": -0.03, "free_energy_of_adsorption_at_10_Pa_eV": {"rev-vdW-DF2": [0.16, 0.43, 0.7], "r²SCAN+rVV10": [-0.06, 0.21, 0.47], "optB88-vdW": [0.22, 0.49, 0.75]}, "log10_rate_constant_per_s": {"rev-vdW-DF2": [5.8, 7.8, 9.2], "r²SCAN+rVV10": [3.3, 5.8, 7.5], "optB88-vdW": [6.3, 8.3, 9.6], "range": [3.0, 2.5, 2.1]}, "unbound_at_this_structure_or_too_weakly_bound_for_a_rate_in": ["RPBE"]}, "in_rev-vdW-DF2": {"bonded": "C to 3 Ni; C to 1 Ni", "bonds_to_the_slab_Å": {"C1–Ni(s)": [2.1, 2.18, 2.19], "C4–Ni(s)": [2.02]}, "own_bonds_Å": {"C1–C4": 1.45, "C4–C5": 1.51, "C4–C9": 1.51}, "bader_charge_e": -0.2, "bader_charges_e": {"C1": -0.28, "C4": -0.06, "C5": 0.02, "C9": 0.02}, "work_function_eV": {"clean": 5.33, "with_it": 4.35}, "d_band_centre_of_the_bonded_atoms_when_clean_eV": -1.46, "moment_of_the_cell_μB": {"clean": 41.45, "with_it": 40.56}, "largest_move_of_a_slab_atom_Å": 0.19, "wavenumbers_cm-1": "73 101 132 198 207 246 262 306 386 441 441 683 766 911 947 973 1007 1015 1045 1220 1230 1317 1341 1356 1394 1410 1415 1434 2655 2715 2875 2879 2932 2935 2984 2985", "poses_and_their_eV_above_it_on_the_structures_mesh": [["C to 3 Ni; C to 1 Ni", 0.0], ["C to 3 Ni; C to 1 Ni", 0.04]], "structure_Å": "C1 0.00 0.00 1.69; H2 -0.92 0.60 1.94; H3 0.92 0.59 1.95; C4 -0.01 -1.36 2.20; C5 -1.28 -1.87 2.85; H6 -1.35 -2.97 2.79; H7 -1.28 -1.59 3.92; H8 -2.19 -1.45 2.39; C9 1.24 -1.89 2.85; H10 1.24 -1.61 3.93; H11 1.30 -2.99 2.80; H12 2.16 -1.48 2.40; Ni(s) -1.25 0.71 0.04; Ni(s) 0.00 -1.47 0.19; Ni(s) 1.25 0.71 0.04"}, "run_times": ["a search for a fragment's poses with the learned potential PET-MAD (76 atoms): 366 s on 16 vCPUs (Intel Xeon).", "relaxations with a learned potential, and not DFT (76 atoms): 23 s on one shared H100.", "rev-vdW-DF2 relaxation of a slab, 4 runs (64 to 76 atoms): 78 to 625 s each on 16 vCPUs (AMD EPYC, Intel Xeon).", "rev-vdW-DF2 single point on a slab, with a search for lower electronic states, 3 runs (64 to 76 atoms): 145 to 287 s each on 16 vCPUs (AMD EPYC, Intel Xeon).", "r²SCAN+rVV10 single point on a slab, with a search for lower electronic states, 2 runs (64 to 76 atoms): 550 to 721 s each on 16 vCPUs (Intel Xeon).", "optB88-vdW single point on a slab, with a search for lower electronic states, 2 runs (64 to 76 atoms): 158 to 167 s each on 16 vCPUs (AMD EPYC).", "RPBE single point on a slab, with a search for lower electronic states, 2 runs (64 to 76 atoms): 297 to 316 s each on 16 vCPUs (AMD EPYC, Intel Xeon).", "rev-vdW-DF2 force constants of an adsorbate by finite differences in the DFT code, 2 runs (76 atoms): 786 to 870 s each on 16 vCPUs (AMD EPYC)."]}